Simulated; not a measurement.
{"formula": "V6CrFe5", "space_group": "Immm", "property": "magnetocrystalline anisotropy and orbital moments", "method": {"name": "r²SCAN with spin–orbit coupling, in the projected form, by second variation, summed by tetrahedra, without the spins' canting", "program": "dft", "known_error": "On 20 ferromagnetic metals in our tests, given their measured structures and orders, it had the measured easy direction for 16 and the anisotropy constant within a factor of two for 10, but another order can reverse its sign. r²SCAN has no unique form for spins that can tilt. On 60 random magnets with small cells, in the DFT code but with smearing, older PAW data and coarser k-meshes, the spin–orbit part in its multicollinear form, which we trust less, differed from the projected form's by a median of 21%, and had the other sign for 6."}, "notes": ["The anisotropy field is 2K/M, the magnetic hardness is √(K/μ₀M²), and the bound on the energy product is for a coercivity as large as that field.", "The anisotropy is for 0 K, and includes the dipolar energy. We haven't tested the orbital moments against measurements.", "The remaining notes are on the crystal's structure and ground state.", "r²SCAN puts the magnetic metals Cr, Fe and Co too low in energy beside many of their compounds, so one that has been made can seem unstable, most of all where that element is among its competing phases.", "r²SCAN can give a metal moments that are too large, or that the real one lacks, and can choose the wrong order."], "values": {"anisotropy_constant_MJ_per_m3": 0.04, "anisotropy_energy_meV_per_magnetic_atom": 0.0032, "easy_axis": "b", "hard_axis": "a", "direction_is_clear_of_the_k_point_error": true, "anisotropy_field_T": 0.38, "magnetic_hardness_parameter": 0.85, "bound_on_the_energy_product_kJ_per_m3": 14, "spin_magnetisation_T": 0.27, "orbital_moments_μB": {"spins along b": {"V1": -0.026, "V2": -0.027, "Cr": -0.005, "Fe1": 0.043, "Fe2": 0.043, "Fe3": 0.043}, "spins along c": {"V1": -0.023, "V2": -0.028, "Cr": -0.006, "Fe1": 0.042, "Fe2": 0.043, "Fe3": 0.043}}}, "structure": {"cell": {"a": 4.171, "b": 5.882, "c": 12.512}, "sites": [["V", "4g", 0, 0.2506, 0], ["V", "8l", 0, 0.2499, 0.3329], ["Cr", "2b", 0, 0.5, 0.5], ["Fe", "2c", 0.5, 0.5, 0], ["Fe", "4i", 0, 0, 0.1653], ["Fe", "4j", 0.5, 0, 0.3326]], "relaxed_in": "r²SCAN", "starting_structure": "a calculated one from the Alexandria database"}, "ground_state": {"method": "r²SCAN", "program": "dft", "energy_above_hull_meV_per_atom": 32, "magnetic_order": "ferrimagnetic"}, "notes_on_the_results": {"notes": ["In the calculated order, spins are opposed in all of the Fe2–V1 pairs at 2.54 Å and in all of the Fe3–V2 pairs at 2.55 Å. An element's sites are numbered as they come in the structure. The real crystal's pattern can be another.", "Spin–orbit coupling is added to the collinear state by second variation. In r²SCAN the spin moments within atomic spheres are V1 −1.47, V2 −1.48, Cr 1.95, Fe1 2.53, Fe2 2.53, Fe3 2.48 μB. The magnetic atoms are taken to be those of V1, V2, Cr, Fe1, Fe2 and Fe3.", "The easiest direction is b. Spins along c cost 0.0032 meV per magnetic atom more, and along a, the hardest, 0.0056. The barrier between the first two is K = 0.040 MJ/m³, to within about 0.017 from the k-points and how they are summed.", "In meV per magnetic atom, the energy along c less that along b is made of +0.0028 from spin–orbit coupling in second variation with smearing, −0.0001 from removing the smearing and +0.0005 from the dipolar fields between the atoms (without a sample's shape). Half the change in each element's spin–orbit energy is V +0.0018, Cr −0.0007, Fe +0.0017. That splits what two elements cause together equally between them, and would add up to the first part if second order were exact.", "Orbital moments are means over a site's atoms, projected on orthogonalised (Löwdin) atomic orbitals, in second variation, and positive where parallel to the atom's spin.", "The dipolar part is summed over the spin density of the run without spin–orbit coupling. It leaves out each atom's field on itself, taking an atom to be all the points that lie nearest to it.", "In its projected form, r²SCAN sees the spin density only along the direction that is being tested, so a tilt of the spins away from that direction has no exchange field. Symmetry lets the spins cant when they lie along some of these directions. The projected form leaves out the energy of that canting, which can exceed the whole anisotropy, and reverse its sign.", "The finest k-mesh has 1,944 points. The directions' energies are summed on it by tetrahedra, which have no smearing but converge more slowly with the k-mesh. The density, the spin and orbital moments and the elements' shares have a Gaussian smearing of 0.1 eV. The PAW data and the cutoff, of 561 eV, are the defaults of the DFT code."]}, "run_times": {"this_property": ["r²SCAN single point (12 atoms, 243 k-points, spin-polarised): 21 s on 8 vCPUs (Intel Xeon).", "NumPy and SciPy, dipolar sum over the spin density: 4 s on 8 vCPUs (Intel Xeon).", "r²SCAN single point with force-theorem magnetic anisotropy, continued from the converged state (12 atoms, 243 k-points, 1,944-point k-mesh for the non-self-consistent bands, spin-polarised): 4.3 min on 8 vCPUs (Intel Xeon).", "Together these used 38 vCPU-minutes."]}}